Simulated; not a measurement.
{"reaction": "LiMe → Li + Me", "what": "Loss of Me from methyllithium as a radical, in the gas", "ligands": {"Me": "methyl"}, "about": "Each species is calculated as one uncharged molecule in vacuum, in its lowest form found, whatever its form in a real solid, liquid or vapour. Molecules are chosen to fill series, and some have never been made.", "series": ["Loss of Me from MMe as a radical, in the gas", "Loss of X from LiX as a radical, in the gas"], "method": {"program": "The DFT code, in Gaussian basis sets, with all electrons and scalar relativity (X2C).", "structures": "Shapes, conformers and spins were searched with the learned potential OrbMol-v2. The lowest few of each spin were then relaxed in PBE0-D3(BJ), which also gave the harmonic vibrations. That used x2c-TZVPPall on C and H, and the energies' basis on other atoms.", "energies": "Single points on those structures, each with a search for lower electronic states, in x2c-TZVPPall (quadruple zeta from K on) with added diffuse functions, and with no counterpoise correction. Open shells are unrestricted, and so is a singlet where that lowers it. Each species has the spin that is lowest in ωB97M-V, which is the main method. ωB97M(2) is a double hybrid.", "CCSD(T)": "On restricted Hartree–Fock orbitals, in x2c-TZVPPall, plus MP2's change on going to x2c-QZVPPall with added diffuse functions. Hf to Hg instead have cc-pwCVTZ-PP and cc-pwCVQZ-PP, with core potentials. The valence is correlated, with any shells just under it, and the rest is frozen. It isn't extrapolated to a complete basis.", "thermal_terms": "An ideal gas at 1 bar, of rigid rotors with PBE0-D3(BJ)'s unscaled harmonic vibrations. The entropy of modes under about 100 cm⁻¹ is damped by Grimme's formula. Only one conformer counts, so entropies and free energies of floppy molecules are rough. All the methods share these terms, and the spin–orbit shift.", "charges_and_bond_orders": "Intrinsic charges and spin populations come from the DFT code's own form of intrinsic atomic orbitals, and bond orders are Wiberg–Mayer indices in similar orbitals.", "spin_orbit_coupling": "Only degenerate radicals' first-order lowering is counted, from their PBE0 orbitals, or for a free atom from the DFT code's built-in PBE atom."}, "check_against_measurements": "This reaction counts as unchecked, as the check had too few cases like it. On 36 measured main-group bond enthalpies (nearly all to H, halogens or alkyls, and none of them to Ga or In), ωB97M-V is off by a mean of 10 kJ/mol (3.1%), and passes the marks that were set beforehand.", "check_of_the_search": "Of 139 random reactions that were searched again, with 2.5 times the effort and other random starts, 0 of 263 species and 2 of 32 saddles came out over 4 kJ/mol lower. The largest fall in a barrier was 41 kJ/mol (13%). The reaction enthalpies moved by a mean of 0.1 kJ/mol (0.04%). That leaves out 1 whose repeat hadn't ended.", "products_less_reactants": {"enthalpy_at_298_K_kJ_per_mol": {"ωB97M-V": 210.8, "PBE0-D3(BJ)": 183.8, "r²SCAN-D4": 177.3, "ωB97M(2)": 200.4, "CCSD(T)": 199.8}, "agreement": "The 5 values agree on its sign. They span 33 kJ/mol, or 16% of ωB97M-V's.", "its_parts_kJ_per_mol": {"ωB97M-V electronic energy": 214.9, "spin–orbit shift": 0.0, "PBE0-D3(BJ) zero-point energy": -9.0, "heating to 298 K": 4.9}, "PBE0-D3(BJ)_entropy_at_298_K_J_per_mol_K": 107, "ωB97M-V_Gibbs_energy_at_1_bar_kJ_per_mol": {"298 K": 179, "500 K": 157, "700 K": 135}, "D3(BJ)_dispersion's_part_of_PBE0's_value_kJ_per_mol": 2.0}, "the_broken_bond_in_PBE0-D3(BJ)": {"ligand": "Me", "distances_Å": {"Li–C": 1.96}, "bond_order": 0.46, "relaxed_force_constant_N_per_m": 113, "ligand's_intrinsic_charge_e": -0.77, "ligand's_Bader_charge_e": -0.89, "electronic_energy_to_part_the_unrelaxed_fragments_kJ_per_mol": 232, "their_relaxation_afterwards_kJ_per_mol": {"the rest": 0, "the ligand": -46}}, "ceilings_on_the_rate": {"method": "A rough ceiling, as no path was searched: the equilibrium constant, times the rate at which the two products would rejoin if every collision of hard spheres 5 Å across did so, and at most kT/h. A barrier to rejoining, a change of spin or the need to line up makes the real rate lower, perhaps by powers of ten. It's the forward rate alone, in the high-pressure limit, so a small molecule at a reactor's pressure can be far slower, and a surface far faster. The rates aren't checked against measurements, and an error of 10 kJ/mol changes one 8-fold at 300 °C. The methods share their entropies, whose error can be tenfold too, and isn't in the spread.", "200 °C": {"log10_of_the_rate_per_s": {"ωB97M-V": -7.4, "PBE0-D3(BJ)": -4.4, "r²SCAN-D4": -3.7, "ωB97M(2)": -6.2, "CCSD(T)": -6.2}, "spread_across_methods_in_powers_of_ten": 3.7, "in_ωB97M-V": {"set_by": "the products' parting", "ΔH_kJ_per_mol": 212, "log10_of_the_prefactor_of_exp(−ΔH/RT)_per_s": 16.0}}, "300 °C": {"log10_of_the_rate_per_s": {"ωB97M-V": -3.4, "PBE0-D3(BJ)": -0.9, "r²SCAN-D4": -0.3, "ωB97M(2)": -2.4, "CCSD(T)": -2.3}, "spread_across_methods_in_powers_of_ten": 3.1, "in_ωB97M-V": {"set_by": "the products' parting", "ΔH_kJ_per_mol": 212, "log10_of_the_prefactor_of_exp(−ΔH/RT)_per_s": 16.0}}, "400 °C": {"log10_of_the_rate_per_s": {"ωB97M-V": -0.5, "PBE0-D3(BJ)": 1.6, "r²SCAN-D4": 2.1, "ωB97M(2)": 0.3, "CCSD(T)": 0.3}, "spread_across_methods_in_powers_of_ten": 2.6, "in_ωB97M-V": {"set_by": "the products' parting", "ΔH_kJ_per_mol": 212, "log10_of_the_prefactor_of_exp(−ΔH/RT)_per_s": 16.0}}}, "species": [{"species": "LiMe", "name": "methyllithium", "formula": "CH3Li", "spin": "singlet", "starts_relaxed": {"by the learned potential": 16, "by DFT, until clearly higher": 3}, "in_PBE0-D3(BJ)": {"bonds_to_the_centre": [{"ligand": "Me", "count": 1, "distances_Å": {"Li–C": 1.96}, "bond_order": 0.46, "relaxed_force_constant_N_per_m": 113, "ligand's_intrinsic_charge_e": -0.77}], "centre's_charge_e": {"intrinsic": 0.77, "Bader": 0.89}, "dipole_moment_D": 5.66, "highest_filled_level_eV": -5.03, "orbital_gap_eV": 3.95, "zero_point_energy_kJ_per_mol": 87.2, "entropy_at_298_K_J_per_mol_K": 226, "strongest_harmonic_infrared_bands_[cm⁻¹,km/mol]": [[434, 342], [644, 31], [1438, 7], [2984, 67], [3055, 87]], "atoms_Å": "Li 0.000 0.000 0.000; C -0.563 1.145 -1.488; H -1.544 1.610 -1.322; H -0.645 0.599 -2.437; H 0.134 1.973 -1.677"}}, {"species": "Li", "name": "lithium atom", "formula": "Li", "spin": "doublet", "⟨S²⟩_in_ωB97M-V": 0.75, "in_PBE0-D3(BJ)": {"centre's_intrinsic_spin_population": 1.0, "dipole_moment_D": 0.0, "highest_filled_level_eV": -3.81, "orbital_gap_eV": 3.04, "zero_point_energy_kJ_per_mol": 0.0, "entropy_at_298_K_J_per_mol_K": 139, "atoms_Å": "Li 0.000 0.000 0.000"}}, {"species": "Me", "name": "methyl radical", "formula": "CH3", "smiles": "[CH3]", "spin": "doublet", "⟨S²⟩_in_ωB97M-V": 0.753}], "run_times": ["search over shapes, conformers and spins, with the learned potential OrbMol-v2, 2 runs (4 to 5 atoms): 12 to 14 s each on 4 vCPUs (AMD EPYC, Intel Xeon).", "PBE0-D3(BJ) relaxations and vibrations, in the DFT code, 3 runs (1 to 5 atoms): 8 to 27 s each on 4 vCPUs (AMD EPYC, Intel Xeon).", "single points in four functionals, with PBE0's charges and bond orders, in the DFT code, 3 runs (1 to 5 atoms): 13 to 32 s each on 4 vCPUs (AMD EPYC).", "CCSD(T) in a triple-zeta basis, and MP2 in a quadruple-zeta one, in the DFT code, 3 runs (1 to 5 atoms): 4 to 6 s each on 4 vCPUs (AMD EPYC).", "PBE0-D3(BJ) single points of the two unrelaxed fragments, in the DFT code (1 atoms): 6 s on 4 vCPUs (AMD EPYC)."]}